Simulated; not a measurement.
{"series": "X• + H₂ → X–H + H (X is the site's own atom), at the dangling bond that H156 leaves in a stack of Si₃N₄ on the polar faces of Al₀.₂₅Ga₀.₇₅N, and in stacks of the same bonding, by the channel's share of Al", "what_changes": "the channel's share of Al", "about": "These values are gathered from the members' own records, and the series may have further members that aren't given here. A pair of members is compared in the methods that have both. The methods disagree on it if two put it in opposite orders, each by more than any stated margin, and it's otherwise too close to tell if one is within that margin. Signs are counted likewise. A percentage is null where the mean size is within the margin. Agreement between methods doesn't show that they're right.", "quantities": [{"quantity": "the reverse barrier, in eV", "methods_and_checks": ["Plane-wave PAW DFT, with waves that fade out about a cutoff of 510 eV and end at 561, the one k-point (¼, ¼, ¼) and 0.01 eV of Gaussian smearing. A learned potential proposed each route, and r²SCAN and HSE06 each relaxed its ends and its elastic band, unless a member's note says otherwise. The other hybrids are single points on HSE06's path, and the other functionals on r²SCAN's. Each member has its own lowest route, so the partner atoms can differ, as well as what the series changes. A route has a start and an end. Each is this route's own local minimum, with the reactants or the products side by side, and their lowest form can lie well under it. A site alone was relaxed once from the clean stack's structure, with no search for lower forms. Against 10 measured activation energies of H₂'s reaction with dangling bonds and of the H's loss, with zero-point terms, HSE06 was 0.35 eV off on average (16% of their size). That missed our marks, but beat predicting no change between like cases. The others' mean misses were: HISS 0.36 eV (17%), r²SCAN 0.39 eV (18%). At the Si and Ge of a channel, its barriers counted from H₂ in the gas were on average 0.33 eV too low (21%), and its energies to free an H atom 0.48 eV too high (18%). Some of the measured barriers count from H₂ dissolved in the oxide, which could move that first error by 0.1 eV (6%) either way. Those are all in Si, SiGe, SiC or SiO₂, and no other material's, passivant's or step's energy was checked."], "members": [{"member": "0%: a dangling bond on N, backed by two Si and one Ga, with GaN", "note": "In HSE06 the step between the relaxed ends differs from its name, as H160–Si201 also breaks. In HSE06 and r²SCAN the H that is given off ends bonded to H159, and not as a free atom. The two paths differ in whether H160–Si201 changes, so some of the functionals' spread may come from that.", "r²SCAN": 1.84, "r²SCAN+rVV10": 1.84, "RPBE": 1.8}, {"member": "25%: a dangling bond on N, backed by two Si and one Ga, with Al₀.₂₅Ga₀.₇₅N", "note": "In HSE06 the step between the relaxed ends differs from its name, as H160–Si201 also breaks. In HSE06 and r²SCAN the H that is given off ends bonded to N253, and not as a free atom. In HSE06 the path from the start has to climb at least 1.51 eV out of a well past the top, which is more than its barrier. So no rate is given that way. In HSE06 the path passes a well of at least 1.51 eV, so it is more than one step, and only one of its tops was climbed. In r²SCAN the path passes a well of at least 0.61 eV, so it is more than one step, and only one of its tops was climbed. The two paths differ in whether H160–Si201 changes, so some of the functionals' spread may come from that.", "HSE06": 2.63, "HISS": 2.85, "LC-ωPBE": 2.84, "r²SCAN": 2.32, "r²SCAN+rVV10": 2.32, "RPBE": 2.23}], "agreement": {"margin": 0.05, "all methods": {"on_each_member's_sign": {"agree": 2, "disagree": 0}, "on_each_pair's_order": {"agree": 1, "disagree": 0}}, "r²SCAN+rVV10 against r²SCAN": {"on_each_member's_sign": {"agree": 2, "disagree": 0}, "on_each_pair's_order": {"agree": 1, "disagree": 0}, "mean_difference": 0.0, "mean_absolute_difference_as_percent_of_the_mean_size": 0.0, "mean_absolute_difference_in_changes_between_members_as_percent_of_their_mean_size": 0.0}, "RPBE against r²SCAN": {"on_each_member's_sign": {"agree": 2, "disagree": 0}, "on_each_pair's_order": {"agree": 1, "disagree": 0}, "mean_difference": -0.065, "mean_absolute_difference_as_percent_of_the_mean_size": 3.1, "mean_absolute_difference_in_changes_between_members_as_percent_of_their_mean_size": 10.4}}}]}